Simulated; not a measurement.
{"formula": "Co2Nb9S6", "space_group": "P-62m", "property": "band gap", "method": {"name": "HSE06, without phonons or spin–orbit coupling", "program": "dft", "known_error": "In our tests HSE06 left no gap in two magnets that are measured to have one of about 1 eV or more."}, "notes": ["The calculation keeps the crystal's symmetry, so it could miss a gap that needs orbitals or charges to order, or atoms to pair.", "Spin–orbit coupling, which is left out, can open a gap in a partly filled 4d or 5d shell.", "The remaining notes are on the crystal's structure and ground state.", "r²SCAN can give a metal moments that are too large, or that the real one lacks, and can choose the wrong order."], "caution": "The crystal's structure or ground state is in some doubt; see the notes after the results.", "structure": {"cell": {"a": 10.307, "c": 3.368}, "sites": [["Co", "2c", "1/3", "2/3", 0], ["Nb", "3f", 0.4548, 0, 0], ["Nb", "6k", 0.199, 0.7375, 0.5], ["S", "3f", 0.6992, 0, 0], ["S", "3g", 0.2754, 0, 0.5]], "relaxed_in": "r²SCAN", "starting_structure": "a guess, made by putting other elements into another crystal's structure, and relaxing or resizing it with learned potentials"}, "values": {"band_gap_eV": 0.0}, "ground_state": {"method": "r²SCAN", "program": "dft", "energy_above_hull_meV_per_atom": 0, "band_gap_eV": 0.0, "magnetic_order": "antiferromagnetic"}, "notes_on_the_results": {"notes": ["The remaining notes are on the crystal's structure and ground state.", "In its magnetic order, a distortion shifts atoms by up to 0.02 Å, which is averaged out in the structure that is given."]}, "run_times": {"this_property": ["HSE06 single point with band energies, 2 runs (34 atoms, 16 k-points, bands at 7 k-points, spin-polarised): 3.7 to 4.4 min each on 32 vCPUs (AMD EPYC).", "PBEsol+U single point, 8 runs (34 atoms, 9 k-points, spin-polarised): 27 to 86 s each on 4 vCPUs (AMD EPYC), summing to 6.9 min.", "PBEsol+U search for the lowest filling of the orbitals (34 atoms, 9 k-points, spin-polarised, light settings): 4.7 min on 4 vCPUs (AMD EPYC).", "Together these used 5.1 vCPU-hours."]}}